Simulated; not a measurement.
{"material": "amorphous As₄₃Ge₂₇Te₃₀", "nominal_atomic_percent": {"As": 43.0, "Ge": 27.0, "Te": 30.0}, "how_its_cells_were_made": "A learned potential (a NEP) cooled 6 melts of about 99 atoms (starting temperature 1200 K) at 0.7 K/ps, under 0.3 GPa, and another, PET-MAD, annealed them. VASP, in r²SCAN+rVV10 without spin, then relaxed each glass's atoms and volume at 0 K. The melts were cooled under a load, which was chosen to bring six trial glasses near their measured densities. So fast a quench leaves more disorder than a real glass has, and the composition may really crystallise or unmix.", "cell": "Number 5 of 6. One cell's values scatter about the glass's.", "atoms_in_the_cell": {"As": 44, "Ge": 27, "Te": 30}, "structure": {"method": "A learned potential's quench, last relaxed in r²SCAN+rVV10 by our DFT code.", "cubic_cell_side_angstrom": 14.203, "positions_angstrom": {"As": [[12.88, 8.44, 5.7], [1.44, 4.84, 12.18], [12.03, 2.12, 6.72], [0.12, 10.47, 10.57], [10.83, 2.68, 10.25], [0.96, 8.28, 11.31], [13.61, 12.75, 0.98], [7.26, 4.52, 10.15], [4.31, 6.46, 2.91], [7.46, 7.13, 3.51], [0.61, 13.82, 13.25], [12.21, 3.05, 12.26], [4.99, 2.77, 1.42], [2.6, 9.17, 6.03], [7.48, 12.49, 10.18], [6.04, 4.69, 0.17], [10.52, 1.1, 2.38], [12.68, 12.0, 3.83], [7.95, 4.31, 2.05], [9.61, 1.05, 11.71], [6.99, 13.29, 6.43], [5.53, 0.66, 7.61], [6.18, 2.97, 7.34], [14.02, 0.95, 5.81], [3.2, 10.43, 13.19], [6.51, 0.81, 0.96], [9.38, 5.54, 10.88], [0.76, 7.76, 6.93], [3.5, 9.12, 8.39], [6.93, 12.45, 12.57], [12.51, 8.84, 2.0], [3.88, 6.18, 13.5], [10.12, 9.44, 2.32], [13.87, 9.82, 3.83], [6.15, 10.15, 12.32], [2.43, 7.25, 9.63], [12.74, 13.01, 6.07], [9.9, 7.37, 3.7], [8.16, 6.8, 12.59], [8.19, 2.64, 8.77], [2.25, 9.47, 1.04], [2.63, 14.1, 0.42], [11.95, 0.57, 12.38], [9.26, 2.99, 13.21]], "Ge": [[12.14, 10.57, 7.64], [4.5, 12.22, 0.29], [0.97, 5.82, 5.47], [3.03, 13.89, 6.92], [14.1, 3.53, 10.81], [7.0, 3.43, 12.41], [1.51, 11.8, 12.15], [11.37, 8.73, 9.37], [9.24, 13.19, 2.76], [4.27, 7.99, 0.93], [2.31, 3.0, 3.86], [5.36, 11.17, 9.66], [8.6, 2.1, 1.16], [7.95, 8.85, 11.33], [1.62, 13.56, 2.78], [4.43, 7.84, 4.97], [6.93, 0.65, 9.69], [9.18, 12.98, 7.96], [7.27, 5.64, 5.52], [10.12, 7.96, 13.73], [9.5, 7.11, 8.95], [11.51, 14.02, 0.48], [1.84, 10.96, 8.88], [12.29, 1.06, 8.95], [10.34, 11.29, 4.01], [13.01, 7.26, 10.57], [3.16, 2.24, 14.02]], "Te": [[11.77, 12.73, 9.49], [13.15, 5.18, 8.98], [7.32, 8.55, 8.85], [3.59, 0.55, 4.37], [12.34, 6.62, 13.01], [13.08, 10.4, 14.14], [5.02, 6.09, 6.78], [9.62, 12.21, 0.33], [9.6, 10.67, 6.54], [10.35, 9.93, 11.53], [3.44, 3.12, 11.53], [3.4, 11.2, 2.68], [10.16, 5.65, 1.61], [6.62, 9.29, 4.75], [9.47, 5.4, 6.97], [0.93, 3.54, 0.19], [7.16, 3.12, 4.87], [6.76, 13.83, 3.35], [5.0, 11.66, 6.89], [0.61, 1.35, 9.6], [14.04, 1.9, 3.34], [4.65, 7.01, 11.19], [1.67, 6.33, 3.01], [12.69, 5.91, 4.77], [1.04, 11.79, 6.47], [1.74, 3.58, 6.48], [3.21, 12.88, 10.25], [6.47, 9.48, 0.7], [10.18, 0.46, 5.91], [5.74, 1.12, 11.95]]}}, "density": {"method": "The volume that VASP's r²SCAN+rVV10 gave after the learned potential's quench.", "known_error": "It was about 4% under the measured density in 32 chalcogenide glasses and films.", "g_per_cm3": 5.27}, "thermal_conductivity": {"method": "Calculated by the harmonic theory of Allen and Feldman, in r²SCAN+rVV10 without spin, by our plane-wave PAW DFT code. That relaxed the cell's atoms again at its volume, to 0.003 eV/Å, and found its force constants by perturbation theory, at 300 eV and Γ. They were interpolated to 4×4×4 wavevectors. The long-ranged forces of the Born charges are left out in this cell, where the filled and empty levels at that k-point, which may be a defect's, lie within 0.5 eV, and the levels there are smeared by 0.05 eV. A mode's diffusivity sums its couplings to the others by the heat flux, and we gave that sum's delta function a Gaussian's standard deviation of 0.39 meV, which is four spacings of the lower half of the modes. The modes have Bose–Einstein statistics, and the structure is frozen at every temperature. Anharmonicity, the long free paths of sound waves, any electrons' heat and a film's interfaces are left out.", "known_error": "It usually reads low, and it failed its check on changes. For about 35 chalcogenide glasses and films at room temperature, it gave a median of about 0.75 of the measured value, and 0.6 to 1.15 for eight in ten. Most bulk selenides read about 0.7, as did Ge₂Sb₂Te₅, the best-measured film, while one laboratory's films and two Te-rich glasses mostly read high. It followed the changes among bulk Ge–Ga–Se glasses, but among like tellurides it did worse than assuming none. Other temperatures are unchecked, and many such glasses soften or crystallise below 600 K.", "at_300_k_w_per_m_k": 0.172, "along_x_y_and_z_at_300_k_w_per_m_k": [0.18, 0.172, 0.165], "by_temperature_w_per_m_k": {"100 K": 0.157, "150 K": 0.166, "200 K": 0.169, "250 K": 0.171, "300 K": 0.172, "400 K": 0.173, "500 K": 0.174, "600 K": 0.174}}, "run_times": ["r²SCAN+rVV10 relaxation, perturbation theory and Allen–Feldman sums in our DFT code (101 atoms): 923 s on 16 vCPUs (AMD EPYC)."]}